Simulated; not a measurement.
{"formula": "GaAl7N8", "space_group": "Cm", "property": "a dopant's or impurity's charge states, levels and formation energy", "of": {"defect": "interstitial Pt"}, "series": ["Guests between the atoms in GaAl7N8 (Cm)", "Pt between the atoms in different crystals"], "results": {"r²SCAN": {"method": {"name": "r²SCAN supercell at one k-point, searched from several starting structures in PBEsol, corrected for its size, and set against HSE06's band edges, with the energies of the states that are stable or nearly so from a larger supercell of 128 atoms", "program": "VASP 6.6.1 for the supercells and the alignment of the band edges, and our DFT code for the host's permittivities, gap in HSE06 and competing phases, with our own scripts for the search, the relaxations and the size correction", "known_error": "As it's run here, against 10 measured levels of interstitials (all in Si or Ge), this method was 0.08 eV off on average, or 7% of the gap (18% at worst), where guessing mid-gap is 27% off. Any that it didn't find in the gap (2) count as at its edge. That passed our mark. As it's run here, against 33 measured levels of 4d and 5d metals on a site (21 in Si or Ge), this method was 0.18 eV off on average, or 14% of the gap (35% at worst), and mostly too high, where guessing mid-gap is 26% off. Any that it didn't find in the gap (5) count as at its edge. That passed our mark. The tests of the method as it's run here weren't blind: the calculation, and our rules for which values count, were refined after results on those cases had been seen, though nothing was fitted to them. Formation energies were checked only for 8 interstitial 3d metals in Si, and were 0.43 eV (16%) from measured ones on average, and mostly too low.", "formation_energies": "They are VASP's, all lowered by 0.03 eV, which is our DFT code's difference from it on single points at a charge of 0, each with its own elements. That is because VASP's PAW files here are lighter."}, "values": {"host_band_gap_in_HSE06_eV": 5.23, "stable_charges": [4, 3, 2, 1, 0, -1, -2], "further_charges_may_be_stable": true, "transition_levels": [{"charges": "+4/+3", "above_valence_band_eV": 0.62, "below_conduction_band_eV": 4.61}, {"charges": "+3/+2", "above_valence_band_eV": 0.98, "below_conduction_band_eV": 4.25}, {"charges": "+2/+1", "above_valence_band_eV": 1.16, "below_conduction_band_eV": 4.07}, {"charges": "+1/0", "above_valence_band_eV": 1.97, "below_conduction_band_eV": 3.26}, {"charges": "0/-1", "above_valence_band_eV": 4.37, "below_conduction_band_eV": 0.86}, {"charges": "-1/-2", "above_valence_band_eV": 4.72, "below_conduction_band_eV": 0.51}], "formation_energy_with_fermi_level_at_valence_band_top_eV": {"+4": 4.37, "+3": 4.99, "+2": 5.96, "+1": 7.12, "0": 9.09, "-1": 13.47, "-2": 18.19, "-3": 24.05}, "formation_energy_with_fermi_level_in_mid_gap_eV": 9.09, "growth_for_these_energies": {"favours_the_defect": "most", "chemical_potentials_from_elements_at_0_K_eV": {"Pt": -1.36}, "in_equilibrium_with": ["N₂ gas at 1000 K and 1 bar", "solid PtGa₂ from the Materials Project", "solid GaN from the Materials Project"]}, "unpaired_electrons": {"+4": 0, "+3": 1, "+2": 0, "+1": 1, "0": 0, "-1": 1, "-2": 0}, "capture_of_a_carrier": {"charge_before": 1, "captures": "electron", "zero_phonon_line_eV": 3.26, "relaxation_energy_eV": 1.04, "mean_phonon_energy_meV": null, "huang_rhys_factor": null, "classical_barrier_to_nonradiative_capture_eV": null, "emission_peak_if_radiative_eV": 2.22, "emission_width_at_300_K_eV": null}}, "bader_charges": {"method": "Bader's partition of r²SCAN's density in our DFT code, on VASP's structures and spins, in units of e. They are usually much smaller than formal charges.", "by_the_cell's_charge": {"+4": {"guest": 0.64, "nearest_neighbours": [{"element": "Al", "count": 3, "mean_charge": 2.51, "in_the_perfect_crystal": 2.5}, {"element": "N", "count": 6, "mean_charge": -2.01, "in_the_perfect_crystal": -2.39}]}, "+3": {"guest": 0.32, "nearest_neighbours": [{"element": "Al", "count": 5, "mean_charge": 2.5, "in_the_perfect_crystal": 2.5}, {"element": "N", "count": 6, "mean_charge": -2.07, "in_the_perfect_crystal": -2.39}]}, "+2": {"guest": 0.04, "nearest_neighbours": [{"element": "Al", "count": 1, "mean_charge": 2.49, "in_the_perfect_crystal": 2.5}, {"element": "N", "count": 3, "mean_charge": -1.96, "in_the_perfect_crystal": -2.36}]}, "+1": {"guest": -0.27, "nearest_neighbours": [{"element": "Al", "count": 1, "mean_charge": 2.49, "in_the_perfect_crystal": 2.5}, {"element": "N", "count": 3, "mean_charge": -2.07, "in_the_perfect_crystal": -2.36}]}, "0": {"guest": -0.75, "nearest_neighbours": [{"element": "Al", "count": 2, "mean_charge": 2.48, "in_the_perfect_crystal": 2.5}, {"element": "N", "count": 2, "mean_charge": -2.15, "in_the_perfect_crystal": -2.5}]}, "−1": {"guest": -0.66, "nearest_neighbours": [{"element": "Ga", "count": 1, "mean_charge": 0.86, "in_the_perfect_crystal": 1.65}, {"element": "Al", "count": 2, "mean_charge": 2.5, "in_the_perfect_crystal": 2.5}, {"element": "N", "count": 2, "mean_charge": -2.09, "in_the_perfect_crystal": -2.29}]}, "−2": {"guest": -0.72, "nearest_neighbours": [{"element": "Ga", "count": 1, "mean_charge": 0.28, "in_the_perfect_crystal": 1.65}, {"element": "Al", "count": 3, "mean_charge": 2.5, "in_the_perfect_crystal": 2.5}, {"element": "N", "count": 2, "mean_charge": -2.1, "in_the_perfect_crystal": -2.29}]}}}, "second_code": {"method": "Our DFT code repeated the stable states in r²SCAN as single points on VASP's structures and spins, with its own PAW files and its own energies of the elements. It then searched each for a lower electronic state, with the spin free and the atoms held. The structures, the band edges, any change in a larger supercell and any hydrogen-like estimate are taken from the first calculation, so those aren't checked.", "levels_above_valence_band": {"(+4/+3)": {"VASP_eV": 0.62, "dft_eV": 0.66, "difference_as_percent_of_the_gap": 0.8}, "(+3/+2)": {"VASP_eV": 0.98, "dft_eV": 0.98, "difference_as_percent_of_the_gap": 0.2}, "(+2/+1)": {"VASP_eV": 1.16, "dft_eV": 1.17, "difference_as_percent_of_the_gap": 0.3}, "(+1/0)": {"VASP_eV": 1.97, "dft_eV": 1.98, "difference_as_percent_of_the_gap": 0.1}, "(0/−1)": {"VASP_eV": 4.37, "dft_eV": 4.34, "difference_as_percent_of_the_gap": -0.6}, "(−1/−2)": {"VASP_eV": 4.72, "dft_eV": 4.72, "difference_as_percent_of_the_gap": 0.0}}, "formation_energy_from_the_elements_in_mid_gap": {"VASP_eV": 7.76, "dft_eV": 7.73, "difference_as_percent": -0.4}, "search_by_charge": {"+4": "It found no state more than 0.05 eV lower.", "+3": "It found no state more than 0.05 eV lower.", "+2": "It found no state more than 0.05 eV lower.", "+1": "It found no state more than 0.05 eV lower.", "0": "It found no state more than 0.05 eV lower.", "−1": "It found no state more than 0.05 eV lower.", "−2": "It found no state more than 0.05 eV lower."}}, "g0w0": {"method": "Our DFT code ran G₀W₀ from r²SCAN, without spin–orbit coupling, on the host's own cell, with a k-mesh of 3×3×3, and on the defect's closed shells, with the supercell's 64 sites and one k-point. A closed shell's quasiparticle gives the level with the atoms held, and our own code corrects that for the cell's size, taking its charge as a point. VASP's energy of the relaxation that follows is added where an electron leaves, and subtracted where one arrives. A level that takes several electrons at once is the mean of its steps. These levels weren't converged in the cell's size or checked against measurements, and a d or f level can depend strongly on the functional from which G₀W₀ starts.", "host's_gap_eV": 5.96, "levels": {"(+4/+3)": {"r²SCAN's_level_as_percent_of_HSE06's_gap": 12, "no_value_in_G₀W₀": "A run gave no result."}, "(+3/+2)": {"r²SCAN's_level_as_percent_of_HSE06's_gap": 19, "G₀W₀'s_level_above_its_valence_band_eV": 0.87, "as_percent_of_its_gap": 15, "steps": [{"from_charge": 2, "to_charge": 3, "G₀W₀'s_level_with_the_atoms_held_eV": -0.55, "r²SCAN's_relaxation_energy_eV": 1.2, "change_in_a_larger_supercell_eV": 0.22}]}, "(+2/+1)": {"r²SCAN's_level_as_percent_of_HSE06's_gap": 22, "G₀W₀'s_level_above_its_valence_band_eV": 1.25, "as_percent_of_its_gap": 21, "steps": [{"from_charge": 2, "to_charge": 1, "G₀W₀'s_level_with_the_atoms_held_eV": 1.81, "r²SCAN's_relaxation_energy_eV": 0.62, "change_in_a_larger_supercell_eV": 0.06}]}, "(+1/0)": {"r²SCAN's_level_as_percent_of_HSE06's_gap": 38, "G₀W₀'s_level_above_its_valence_band_eV": 2.04, "as_percent_of_its_gap": 34, "steps": [{"from_charge": 0, "to_charge": 1, "G₀W₀'s_level_with_the_atoms_held_eV": 0.94, "r²SCAN's_relaxation_energy_eV": 0.92, "change_in_a_larger_supercell_eV": 0.18}]}, "(0/−1)": {"r²SCAN's_level_as_percent_of_HSE06's_gap": 84, "G₀W₀'s_level_above_its_valence_band_eV": 4.79, "as_percent_of_its_gap": 80, "steps": [{"from_charge": 0, "to_charge": -1, "G₀W₀'s_level_with_the_atoms_held_eV": 6.57, "r²SCAN's_relaxation_energy_eV": 1.38, "change_in_a_larger_supercell_eV": -0.39}]}, "(−1/−2)": {"r²SCAN's_level_as_percent_of_HSE06's_gap": 90, "G₀W₀'s_level_above_its_valence_band_eV": 5.02, "as_percent_of_its_gap": 84, "steps": [{"from_charge": -2, "to_charge": -1, "G₀W₀'s_level_with_the_atoms_held_eV": 4.09, "r²SCAN's_relaxation_energy_eV": 0.95, "change_in_a_larger_supercell_eV": -0.02}]}}}}, "HSE06": {"method": {"name": "HSE06 supercell at one k-point, with the atoms relaxed from where r²SCAN left them after a search in PBEsol, and also from where the other hybrid did, and corrected for its size, with r²SCAN's changes of energy in a larger supercell of 128 atoms", "program": "Our DFT code, after the semilocal runs in VASP 6.6.1, with our own scripts for the search, the relaxations and the size correction", "known_error": "As it's run here, against 9 measured levels of interstitials (all in Si or Ge), this method was 0.13 eV off on average, or 12% of the gap (28% at worst), where guessing mid-gap is 26% off. Any that it didn't find in the gap (2) count as at its edge. That missed our pass mark, since it lacked over a fifth of the levels. It gave no value for 1 more. As it's run here, against 33 measured levels of 4d and 5d metals on a site (21 in Si or Ge), this method was 0.12 eV off on average, or 10% of the gap (32% at worst), and mostly too high, where guessing mid-gap is 26% off. Any that it didn't find in the gap (6) count as at its edge. That passed our mark. The tests of the method as it's run here weren't blind: the calculation, and our rules for which values count, were refined after results on those cases had been seen, though nothing was fitted to them."}, "values": {"host_band_gap_eV": 5.23, "stable_charges": [4, 3, 2, 1, 0, -1, -2], "further_charges_may_be_stable": true, "transition_levels": [{"charges": "+4/+3", "above_valence_band_eV": 0.54, "below_conduction_band_eV": 4.69}, {"charges": "+3/+2", "above_valence_band_eV": 0.98, "below_conduction_band_eV": 4.25}, {"charges": "+2/+1", "above_valence_band_eV": 1.03, "below_conduction_band_eV": 4.2}, {"charges": "+1/0", "above_valence_band_eV": 1.81, "below_conduction_band_eV": 3.42}, {"charges": "0/-1", "above_valence_band_eV": 4.46, "below_conduction_band_eV": 0.77}, {"charges": "-1/-2", "above_valence_band_eV": 4.64, "below_conduction_band_eV": 0.59}], "capture_of_a_carrier": {"charge_before": 1, "captures": "electron", "zero_phonon_line_eV": 3.42, "relaxation_energy_eV": 1.12, "mean_phonon_energy_meV": null, "huang_rhys_factor": null, "classical_barrier_to_nonradiative_capture_eV": null, "emission_peak_if_radiative_eV": 2.3, "emission_width_at_300_K_eV": null}}}, "DD-RSH-CAM": {"method": {"name": "DD-RSH-CAM supercell at one k-point, with the atoms relaxed from where r²SCAN left them after a search in PBEsol, and corrected for its size, with r²SCAN's changes of energy in a larger supercell of 128 atoms", "program": "Our DFT code, after the semilocal runs in VASP 6.6.1, with our own scripts for the search, the relaxations and the size correction", "known_error": "As it's run here, against 9 measured levels of interstitials (all in Si or Ge), this method was 0.23 eV off on average, or 20% of the gap (54% at worst), and mostly too high, where guessing mid-gap is 26% off. Any that it didn't find in the gap (2) count as at its edge. That missed our pass mark, since it lacked over a fifth of the levels. It gave no value for 1 more. As it's run here, against 31 measured levels of 4d and 5d metals on a site (21 in Si or Ge), this method was 0.17 eV off on average, or 13% of the gap (32% at worst), and mostly too high, where guessing mid-gap is 25% off. Any that it didn't find in the gap (6) count as at its edge. That passed our mark. It gave no value for 2 more. The tests of the method as it's run here weren't blind: the calculation, and our rules for which values count, were refined after results on those cases had been seen, though nothing was fitted to them."}, "values": {"host_band_gap_eV": 5.99, "stable_charges": [4, 3, 1, 0, -1, -2], "further_charges_may_be_stable": true, "transition_levels": [{"charges": "+4/+3", "above_valence_band_eV": 0.96, "below_conduction_band_eV": 5.03}, {"charges": "+3/+1", "above_valence_band_eV": 1.52, "below_conduction_band_eV": 4.46}, {"charges": "+1/0", "above_valence_band_eV": 2.26, "below_conduction_band_eV": 3.73}, {"charges": "0/-1", "above_valence_band_eV": 5.28, "below_conduction_band_eV": 0.71}, {"charges": "-1/-2", "above_valence_band_eV": 5.31, "below_conduction_band_eV": 0.68}], "capture_of_a_carrier": {"charge_before": 1, "captures": "electron", "zero_phonon_line_eV": 3.73, "relaxation_energy_eV": 1.24, "mean_phonon_energy_meV": null, "huang_rhys_factor": null, "classical_barrier_to_nonradiative_capture_eV": null, "emission_peak_if_radiative_eV": 2.49, "emission_width_at_300_K_eV": null}}}}, "agreement": "The functionals r²SCAN, HSE06 and DD-RSH-CAM agree that this defect can turn positive (a donor level) or negative (an acceptor level), but not on its charges: in r²SCAN and HSE06 it is stable at a charge of +4, +3, +2, +1, 0, −1 and −2; in DD-RSH-CAM at +4, +3, +1, 0, −1 and −2. A level counts here however deep it is, and needn't dope the crystal. Further charges may be stable in each. Of the levels that can be compared, (+4/+3) differs most: r²SCAN, HSE06 and DD-RSH-CAM put it 12%, 10% and 16% of the way up their gaps, and differ by 6% of the gap. These results aren't independent: the hybrids start from r²SCAN's structures and spins, or from each other's, and try no other charge, and r²SCAN takes HSE06's band edges. At a charge of +2 their spins differ, with a net moment of 0 μB in r²SCAN, 0 μB in HSE06 and 2 μB in DD-RSH-CAM.", "formation_energy_from_the_elements_in_mid_gap": {"about": "The guest comes from its element at 0 K, and any atom that it replaces returns to its own, so no compound limits their chemical potentials. The Fermi level is in the middle of HSE06's gap, and each method has its own lowest charge there. The elements have r²SCAN's structures and magnetic orders in each method, but for weak moments and moves worth under 0.05 eV, and any change that r²SCAN found in a larger supercell is added in each. Unless it's noted otherwise, the r²SCAN and rev-vdW-DF2 values are VASP's, shifted by our DFT code's difference from it on single points in r²SCAN. The HSE06 value comes from the same code and supercells as its levels, with no dispersion forces. The rev-vdW-DF2 value comes from single points in VASP on r²SCAN's structures and spins, at each charge within 0.5 eV of the lowest in r²SCAN. HSE06's and rev-vdW-DF2's formation energies haven't been checked against measurements. HSE06's value rests on elemental Pt, and a hybrid is poorly suited to a metal with partly filled d bands.", "r²SCAN": {"program": "VASP, shifted towards our DFT code", "charge": 0, "energy_eV": 7.73}, "HSE06": {"program": "our DFT code", "charge": 0, "energy_eV": 7.34, "by_charge_with_fermi_level_at_valence_band_top_eV": {"+4": 2.98, "+3": 3.53, "+2": 4.5, "+1": 5.53, "0": 7.34, "−1": 11.8, "−2": 16.45}}, "rev-vdW-DF2": {"program": "VASP, shifted towards our DFT code", "charge": 0, "energy_eV": 7.76}, "agreement": {"on_the_sign": "they agree", "spread_eV": 0.42, "spread_as_percent_of_the_mean_size": 6}}, "explaining_quantities": {"about": "These are for the first supercell, and the charges that came out stable, except those whose energy is only an estimate. Each functional relaxes from the last one's structure, and stops once it's predicted to gain under 8 meV more (16 in r²SCAN, after its first step), so distances may be a few hundredths of an Å off its own minimum, or still the last one's. One k-point can split bonds that should be equal, by as much as 6% for a soft centre in a narrow gap, and so a splitting of that size doesn't show a real distortion. A guest's move off its site may be false too. Orbitals are Kohn–Sham ones at the supercell's one k-point, which misses the band edges, and count from that functional's own valence-band top with no correction for the cell's charge, so they aren't transition levels. The nearest atoms needn't all be bonded.", "host_band_edges_on_r²SCAN's_structure_with_the_mean_potentials_aligned": {"r²SCAN": {"valence_band_top_eV": 0.0, "conduction_band_bottom_eV": 4.48}, "HSE06": {"valence_band_top_eV": -0.63, "conduction_band_bottom_eV": 4.59}}, "host_static_permittivity_in_r²SCAN_principal_values": [8.0, 8.0, 9.3], "r²SCAN": {"moments_and_shares": "within VASP's atomic spheres", "by_charge": {"+4": {"nearest_atoms_Å": {"N": [2.09, 2.14, 2.15, 2.15, 2.15, 2.26], "Al": [2.31, 2.32, 2.41]}, "largest_move_of_a_host_atom_Å": 0.92, "the_cell's_moment_μB": 0, "highest_filled_orbital": {"eV": -0.38, "percent_on_the_guest": 1}, "lowest_empty_orbital": {"eV": 1.82, "percent_on_the_guest": 51}}, "+3": {"nearest_atoms_Å": {"N": [2.15, 2.15, 2.19, 2.2, 2.2, 2.59], "Al": [2.36, 2.36, 2.37, 2.61, 2.61]}, "largest_move_of_a_host_atom_Å": 0.95, "the_cell's_moment_μB": 1, "moment_on_the_guest_μB": 0.39, "highest_filled_orbital": {"eV": 0.96, "percent_on_the_guest": 44}, "lowest_empty_orbital": {"eV": 1.84, "percent_on_the_guest": 53}}, "+2": {"nearest_atoms_Å": {"N": [1.9, 2.15, 2.18], "Al": [2.22]}, "largest_move_of_a_host_atom_Å": 1.21, "the_cell's_moment_μB": 0, "highest_filled_orbital": {"eV": 0.22, "percent_on_the_guest": 41}, "lowest_empty_orbital": {"eV": 1.27, "percent_on_the_guest": 50}}, "+1": {"nearest_atoms_Å": {"N": [1.95, 2.24, 2.3], "Al": [2.2]}, "largest_move_of_a_host_atom_Å": 1.16, "the_cell's_moment_μB": 1, "moment_on_the_guest_μB": 0.46, "highest_filled_orbital": {"eV": 0.95, "percent_on_the_guest": 47}, "lowest_empty_orbital": {"eV": 1.87, "percent_on_the_guest": 56}}, "0": {"nearest_atoms_Å": {"N": [1.99, 2.1], "Al": [2.18, 2.29]}, "largest_move_of_a_host_atom_Å": 1.1, "the_cell's_moment_μB": 0, "highest_filled_orbital": {"eV": 0.9, "percent_on_the_guest": 57}, "lowest_empty_orbital": {"eV": 5.1, "percent_on_the_guest": 18}}, "-1": {"nearest_atoms_Å": {"N": [2.02, 2.06], "Ga": [2.22], "Al": [2.4, 2.42, 2.49, 2.51]}, "largest_move_of_a_host_atom_Å": 0.93, "the_cell's_moment_μB": 1, "moment_on_the_guest_μB": 0.01, "highest_filled_orbital": {"eV": 2.82, "percent_on_the_guest": 4}, "lowest_empty_orbital": {"eV": 4.17, "percent_on_the_guest": 7}}, "-2": {"nearest_atoms_Å": {"N": [2.02, 2.07], "Ga": [2.26], "Al": [2.42, 2.42, 2.46, 2.47]}, "largest_move_of_a_host_atom_Å": 1.01, "the_cell's_moment_μB": 0, "highest_filled_orbital": {"eV": 2.89, "percent_on_the_guest": 6}, "lowest_empty_orbital": {"eV": 5.02, "percent_on_the_guest": 32}}}}, "HSE06": {"moments_and_shares": "Hirshfeld's and Voronoi's, in our DFT code", "by_charge": {"+4": {"nearest_atoms_Å": {"N": [2.07, 2.13, 2.13, 2.13, 2.13, 2.24], "Al": [2.33, 2.33, 2.43]}, "largest_move_of_a_host_atom_Å": 0.92, "the_cell's_moment_μB": 0, "highest_filled_orbital": {"eV": -0.39, "percent_on_the_guest": 1}, "lowest_empty_orbital": {"eV": 2.91, "percent_on_the_guest": 40}}, "+3": {"nearest_atoms_Å": {"N": [2.13, 2.13, 2.17, 2.17, 2.18, 2.56], "Al": [2.35, 2.36, 2.38, 2.62, 2.62]}, "largest_move_of_a_host_atom_Å": 0.95, "the_cell's_moment_μB": 1, "moment_on_the_guest_μB": 0.4, "highest_filled_orbital": {"eV": 0.99, "percent_on_the_guest": 31}, "lowest_empty_orbital": {"eV": 2.81, "percent_on_the_guest": 37}}, "+2": {"nearest_atoms_Å": {"N": [1.89, 2.12, 2.14], "Al": [2.22]}, "largest_move_of_a_host_atom_Å": 1.23, "the_cell's_moment_μB": 0, "highest_filled_orbital": {"eV": 0.25, "percent_on_the_guest": 29}, "lowest_empty_orbital": {"eV": 2.3, "percent_on_the_guest": 40}}, "+1": {"nearest_atoms_Å": {"N": [1.94, 2.22, 2.27], "Al": [2.21]}, "largest_move_of_a_host_atom_Å": 1.17, "the_cell's_moment_μB": 1, "moment_on_the_guest_μB": 0.48, "highest_filled_orbital": {"eV": 0.99, "percent_on_the_guest": 34}, "lowest_empty_orbital": {"eV": 2.9, "percent_on_the_guest": 44}}, "0": {"nearest_atoms_Å": {"N": [1.97, 2.08], "Al": [2.19, 2.3]}, "largest_move_of_a_host_atom_Å": 1.11, "the_cell's_moment_μB": 0, "highest_filled_orbital": {"eV": 1.0, "percent_on_the_guest": 41}, "lowest_empty_orbital": {"eV": 5.92, "percent_on_the_guest": 7}}, "-1": {"nearest_atoms_Å": {"N": [2.0, 2.03], "Ga": [2.21], "Al": [2.41, 2.42, 2.49]}, "largest_move_of_a_host_atom_Å": 0.91, "the_cell's_moment_μB": 1, "moment_on_the_guest_μB": 0.02, "highest_filled_orbital": {"eV": 3.16, "percent_on_the_guest": 3}, "lowest_empty_orbital": {"eV": 5.01, "percent_on_the_guest": 4}}, "-2": {"nearest_atoms_Å": {"N": [2.0, 2.05], "Ga": [2.25], "Al": [2.42, 2.42, 2.47, 2.48]}, "largest_move_of_a_host_atom_Å": 0.98, "the_cell's_moment_μB": 0, "highest_filled_orbital": {"eV": 3.18, "percent_on_the_guest": 4}, "lowest_empty_orbital": {"eV": 5.8, "percent_on_the_guest": 17}}}}, "DD-RSH-CAM": {"moments_and_shares": "Hirshfeld's and Voronoi's, in our DFT code", "by_charge": {"+4": {"nearest_atoms_Å": {"N": [2.07, 2.12, 2.12, 2.13, 2.13, 2.23], "Al": [2.33, 2.33, 2.43]}, "largest_move_of_a_host_atom_Å": 0.92, "the_cell's_moment_μB": 0, "highest_filled_orbital": {"eV": -0.4, "percent_on_the_guest": 1}, "lowest_empty_orbital": {"eV": 3.93, "percent_on_the_guest": 37}}, "+3": {"nearest_atoms_Å": {"N": [2.13, 2.13, 2.16, 2.17, 2.19, 2.55], "Al": [2.35, 2.35, 2.39, 2.62, 2.62]}, "largest_move_of_a_host_atom_Å": 0.95, "the_cell's_moment_μB": 1, "moment_on_the_guest_μB": 0.4, "highest_filled_orbital": {"eV": 0.85, "percent_on_the_guest": 28}, "lowest_empty_orbital": {"eV": 3.85, "percent_on_the_guest": 37}}, "+1": {"nearest_atoms_Å": {"N": [1.94, 2.22, 2.27], "Al": [2.2]}, "largest_move_of_a_host_atom_Å": 1.17, "the_cell's_moment_μB": 1, "moment_on_the_guest_μB": 0.52, "highest_filled_orbital": {"eV": 0.87, "percent_on_the_guest": 32}, "lowest_empty_orbital": {"eV": 4.02, "percent_on_the_guest": 45}}, "0": {"nearest_atoms_Å": {"N": [1.97, 2.07], "Al": [2.18, 2.29]}, "largest_move_of_a_host_atom_Å": 1.1, "the_cell's_moment_μB": 0, "highest_filled_orbital": {"eV": 1.11, "percent_on_the_guest": 41}, "lowest_empty_orbital": {"eV": 6.82, "percent_on_the_guest": 4}}, "-1": {"nearest_atoms_Å": {"N": [2.0, 2.03], "Ga": [2.21], "Al": [2.4, 2.42, 2.48]}, "largest_move_of_a_host_atom_Å": 0.9, "the_cell's_moment_μB": 1, "moment_on_the_guest_μB": 0.02, "highest_filled_orbital": {"eV": 3.37, "percent_on_the_guest": 3}, "lowest_empty_orbital": {"eV": 6.04, "percent_on_the_guest": 4}}, "-2": {"nearest_atoms_Å": {"N": [2.0, 2.05], "Ga": [2.25], "Al": [2.41, 2.42, 2.46, 2.48]}, "largest_move_of_a_host_atom_Å": 0.97, "the_cell's_moment_μB": 0, "highest_filled_orbital": {"eV": 3.45, "percent_on_the_guest": 4}, "lowest_empty_orbital": {"eV": 6.8, "percent_on_the_guest": 16}}}}}, "structure": {"host": {"relaxed_in": "r²SCAN", "relaxed_by": "our DFT code", "cell": {"a": 10.019, "b": 6.231, "c": 7.364, "beta": 132.87}, "sites": [["Ga", "2a", 0, 0, 0], ["Al", "2a", 0.0854, 0, 0.6667], ["Al", "2a", 0.5012, 0, 0.0005], ["Al", "2a", 0.5827, 0, 0.666], ["Al", "4b", 0.2511, 0.2502, 0.5008], ["Al", "4b", 0.3348, 0.2494, 0.1681], ["N", "2a", 0.3109, 0, 0.0007], ["N", "2a", 0.3929, 0, 0.6667], ["N", "2a", 0.8052, 0, 1], ["N", "2a", 0.8928, 0, 0.6602], ["N", "4b", 0.0613, 0.2506, 0.5008], ["N", "4b", 0.1471, 0.2548, 0.1709]], "starting_structure": "an ordered model of a disordered alloy, made by putting other elements into a structure from the Materials Project or the Crystallography Open Database and relaxing it with the learned potential PET-OMat"}, "defect_in_r²SCAN": {"supercell_vectors_Å": [[-5.009, -6.231, -5.396], [5.009, -6.231, 5.396], [-5.01, -6.231, 5.398]], "the_16_nearest_atoms_from_the_guest_by_charge_Å": {"+4": [["N", -1.44, 0.0, -1.52], ["N", 1.33, 1.53, -0.68], ["N", 1.33, -1.54, -0.68], ["N", -1.15, 1.5, 1.03], ["N", -1.15, -1.5, 1.03], ["N", 1.29, 0.0, 1.85], ["Al", 0.87, 1.77, 1.22], ["Al", 0.87, -1.77, 1.22], ["Al", 1.61, 0.0, -1.8], ["Al", -1.98, 1.63, -0.75], ["Al", -1.98, -1.64, -0.75], ["Al", -1.89, 0.0, 2.05], ["Ga", 0.67, 3.14, -1.64], ["Ga", 0.68, -3.15, -1.64], ["N", -1.25, 3.1, -1.61], ["N", -1.25, -3.1, -1.61]], "+3": [["N", 1.41, -1.54, -0.52], ["N", 1.42, 1.54, -0.52], ["N", -1.61, 0.0, -1.48], ["N", -1.11, -1.5, 1.17], ["N", -1.11, 1.5, 1.17], ["Al", 0.93, 1.66, 1.39], ["Al", 0.93, -1.67, 1.39], ["Al", 1.71, 0.0, -1.64], ["N", 1.43, 0.0, 2.16], ["Al", -1.95, 1.62, -0.62], ["Al", -1.95, -1.63, -0.62], ["Al", -1.81, 0.0, 2.18], ["Ga", 0.73, 3.12, -1.48], ["Ga", 0.73, -3.13, -1.48], ["N", -1.2, 3.09, -1.46], ["N", -1.2, -3.1, -1.46]], "+2": [["N", -1.8, 0.1, 0.61], ["N", 1.49, 1.52, -0.33], ["N", 1.58, -1.46, -0.35], ["Al", 2.06, 0.05, 0.82], ["Ga", -1.82, -1.7, -0.46], ["Al", -1.82, 1.75, -0.45], ["Al", 0.89, -1.5, -2.18], ["Al", 0.85, 1.58, -2.17], ["N", -1.04, -1.54, -2.23], ["N", -1.08, 1.62, -2.17], ["Al", -1.76, 0.05, 2.49], ["N", 1.74, 0.04, 2.58], ["Al", 0.87, -3.04, 0.58], ["Al", 0.85, 3.13, 0.59], ["N", -1.02, -3.08, 0.58], ["N", -1.04, 3.09, 0.57]], "+1": [["N", -1.83, 0.15, 0.65], ["Al", 2.05, 0.11, 0.79], ["N", 1.66, -1.46, -0.34], ["N", 1.58, 1.63, -0.32], ["Ga", -1.79, -1.64, -0.42], ["Al", -1.77, 1.76, -0.39], ["Al", 0.92, -1.45, -2.13], ["Al", 0.89, 1.62, -2.12], ["N", -1.01, -1.5, -2.21], ["N", -1.05, 1.66, -2.15], ["Al", -1.73, 0.09, 2.49], ["N", 1.77, 0.09, 2.58], ["Al", 0.91, -2.98, 0.59], ["N", -1.0, -3.06, 0.6], ["Al", 0.9, 3.17, 0.59], ["N", -1.0, 3.15, 0.59]], "0": [["N", -1.83, -0.27, 0.73], ["N", 1.69, -0.26, -1.21], ["Al", 1.95, -0.32, 0.9], ["Al", -1.86, -0.31, -1.3], ["Al", 0.87, 1.3, -2.02], ["N", -1.12, 1.31, -2.1], ["Al", -1.78, 1.34, 1.63], ["N", 1.74, 1.34, 1.74], ["Al", 0.86, -1.8, -1.99], ["Ga", 0.86, 2.73, 0.68], ["N", -1.09, -1.86, -2.1], ["Al", -1.77, -1.86, 1.62], ["N", -1.12, 2.83, 0.7], ["N", 1.74, -1.94, 1.74], ["N", 1.51, 2.84, -1.14], ["Al", -1.66, 2.82, -1.1]], "-1": [["N", 0.05, -1.04, -1.72], ["N", 0.07, 0.99, 1.8], ["Ga", -1.16, -1.27, 1.4], ["Al", -0.75, 0.6, -2.2], ["Al", -0.73, 2.22, 0.62], ["Al", 1.89, -1.03, -1.25], ["Al", 1.88, 0.59, 1.56], ["N", -0.12, 2.22, -1.26], ["N", 2.47, -1.03, 0.63], ["Al", 1.77, 2.09, -1.18], ["N", -2.92, -1.08, 0.65], ["N", 2.38, 2.14, 0.6], ["N", -0.07, -2.81, 1.67], ["N", 2.44, 0.58, -2.11], ["N", -2.64, 0.55, -2.1], ["N", -2.63, 2.11, 0.63]], "-2": [["N", -0.03, -2.02, -0.09], ["N", 0.14, 2.07, 0.09], ["Ga", -1.23, 0.61, -1.8], ["Al", -0.75, 1.59, 1.65], ["Al", -0.75, -1.65, 1.6], ["Al", 1.83, -1.63, -0.26], ["Al", 1.9, 1.57, -0.23], ["N", -0.15, -0.04, 2.59], ["N", 2.47, -0.04, -1.22], ["Al", 1.74, -0.04, 2.42], ["N", -0.08, -0.07, -3.26], ["N", -3.01, -0.09, -1.29], ["N", 2.41, -1.6, 1.56], ["N", 2.45, 1.51, 1.6], ["Al", -0.79, 2.99, -1.22], ["N", -2.65, 1.54, 1.52]]}}}, "notes": {"on all the methods": ["Charges from +4 to −4 were calculated, in a supercell of 64 atoms whose images lie 9.6 Å apart. There, at one mean-value k-point, away from Γ, VASP relaxed 292 defect structures with PBEsol, and then, with r²SCAN, the best at each charge that the defect held. A relaxation stops, often at its first step in the second functional, once it is predicted to gain under 4 meV more in the first or 8 meV in the second (16 after its first step), and that gain is counted. One that runs out of steps may have up to 50 meV left. The size correction (after Kumagai and Oba) uses a static permittivity of 8.0 to 9.3 by axis. Of the structures in PBEsol, 168 began from random places, at charges of +4, +3, +2, +1, 0, −1 and −2. An earlier best structure at each such charge was also relaxed further in PBEsol, towards a tolerance of 0.2 meV. Where PBEsol left other forms near the best there, the lowest few were relaxed in r²SCAN too. Last, eleven in PBEsol began from the best structure of a nearby charge. That stage, with its finds carried to nearby charges, lowered the first supercell's own state by 0.10 eV at +2, 0.08 eV at +1 and 0.18 eV at 0. Since the first supercell's size can decide between close structures, eight more of them, at charges of +4, +2, +1 and 0, were relaxed in r²SCAN in a larger one too. No clearly lower state came of that.", "No charge more positive than +4 was calculated, though it may reach one, so a level may be missing, and the formation energy too high.", "Only its likeliest places and some random ones were calculated, so a lower one may have been missed.", "A guest that takes a host atom's site, and leaves that atom between the others, can count as this defect too, but the search often misses such forms. The values aren't compared with those of the two as separate defects, which may cost less.", "At a charge of 0 the larger supercell changed the energy by far more than is usual, so the two cells may have relaxed to different structures, and the energies and levels there are less sure.", "Only the nearest neighbours are listed, so longer bonds may be left out.", "Every value leaves out spin–orbit coupling, which in r²SCAN hardly changes the host's gap. It is strong in the 5d shell of Pt, so any level or spin that involves that shell is less sure.", "The host was relaxed with its symmetry kept. On a coarser k-mesh that both codes took, VASP's gap with the supercell's PAW files differs from our DFT code's in HSE06 by −0.008 eV (−0.2%), and in DD-RSH-CAM by −0.045 eV (−0.7%). The conduction-band bottom is set by our DFT code's gap, so depths below it from VASP's cells would change by as much against VASP's own.", "DD-RSH-CAM's share of exact exchange comes from the electronic permittivity in r²SCAN, and wasn't made self-consistent. Fitted to the screening in the random-phase approximation on r²SCAN's bands, its inverse range is 1.44 Å⁻¹.", "The search can still miss a lower structure. In 91 settled defects of a random sample, twelve further random starting structures at each charge that they held lowered the least energy at some Fermi level by over 0.1 eV in 11, in r²SCAN's first supercell. The median of those falls was 0.4 eV (17% of the gap), and the largest 1.9 eV. Counting unstable charges too, 27 of 424 states fell by over 0.1 eV. This record's search had one more round than was tested there, and how often that still misses a structure wasn't measured.", "At a charge of +2, +1 and 0, the search's last stage replaced its earlier state, for a gain of under 0.5 eV. That earlier state could still be the lower in a larger supercell or a hybrid.", "To scale any error here, 0.1 eV is 1.9% of this crystal's gap in HSE06. The tests and other runs of ours that the methods' notes cite mostly used earlier builds of the programs."], "on r²SCAN": ["Aligned by the mean electrostatic potential, HSE06's valence-band top lies 0.63 eV below r²SCAN's, and its conduction-band bottom 0.11 eV above r²SCAN's, whose gap is 4.48 eV with the supercell's settings. Unless it is said below, a deep level stays put while those edges move, so its depth changes by that edge's shift.", "With r²SCAN, VASP also relaxed the states that are stable or nearly so in a larger supercell, of 128 atoms whose images lie 11.8 Å apart, and corrected them likewise. That changed their energies by −0.07 eV at +4, +0.02 eV at +3, +0.24 eV at +2, +0.30 eV at +1, +0.48 eV at 0, +0.09 eV at −1 and +0.07 eV at −2. The results include those changes, while the structures and the relaxation that follows a capture are the first cell's. Any other charge takes the change of the nearest one that was repeated. Counting from the valence-band top, the first cell alone gave (+4/+3) at 0.53 eV; (+3/+2) at 0.75 eV; (+2/+1) at 1.09 eV; (+1/0) at 1.79 eV; (0/−2) at 4.75 eV. A still larger cell might move (+3/+2), (+1/0), (0/−1) and the formation energy by up to as much again, either way.", "At a charge of +4, it has 6 N at 2.09 to 2.26 Å and 3 Al at 2.31 to 2.41 Å, and one Al atom has moved 0.9 Å away from it. At a charge of +3, with one unpaired electron and 69% of the atoms' spin on one Pt and one N, it has 6 N at 2.15 to 2.59 Å and 5 Al at 2.36 to 2.61 Å, and one Al atom has moved 1.0 Å away from it. At a charge of +2, it has 3 N at 1.90 to 2.18 Å and 1 Al at 2.22 Å, and one Al atom has moved 1.2 Å away from it. At a charge of +1, with one unpaired electron and 53% of the atoms' spin on one Pt, it has 3 N at 1.95 to 2.30 Å and 1 Al at 2.20 Å, and one Al atom has moved 1.2 Å away from it. At a charge of 0, it has 2 N at 1.99 to 2.10 Å and 2 Al at 2.18 to 2.29 Å, and one Al atom has moved 1.1 Å away from it.", "These energies put the crystal 2 meV per atom above its competing phases of other formulas, which is within the functional's error, so it is taken as level with them, which narrows the chemical potentials' range or fixes them. From its element at 0 K, whatever else that would form, it costs 1.36 eV less.", "At a charge of +1 the defect can capture an electron from the conduction-band bottom, which frees 3.26 eV. The atoms then rearrange, by 40.8 amu^½ Å in mass-weighted distance, and give 1.04 eV to phonons, so the emission peaks at 2.22 eV. Of that relaxation, 0.24 eV is the correction for the cell's size, mostly for the ions' polarisation beyond it. The motion and its forces are only those within the cell. An atom moves by 1.5 Å or more, even to the nearest copy of the final structure. Any error in HSE06's gap passes into these energies. So this capture's relaxation probably includes a step from one well to another, which one pair of parabolas doesn't describe, and no phonon energy, Huang–Rhys factor, barrier or width is given. This isn't the light of a transition within Pt's own d or f shells, which wasn't calculated. In our tests of an earlier version of this method in GaN, emission peaks were 0.15 to 0.9 eV too low, or 4 to 26% of its gap.", "Where Pt has a partly filled d or f shell, its levels are less sure, since r²SCAN misplaces such a shell.", "With the Fermi level at the valence-band top, the formation energy is 29.96 eV at a charge of −4. By these runs that charge is never stable, and in a larger cell the defect may not keep it.", "N₂ is taken as no richer than at 1000 K and 1 bar, and all else is at 0 K.", "The size correction reaches 5.3 eV in the first supercell, so the energy at a charge of +4, +3 and +2 is less sure. The level (+4/+3) lies inside r²SCAN's own valence band, and would leave the gap if it moved with that edge to HSE06's. The charge +2 is stable by only 0.09 eV, which is within this method's error, so it may not be stable at all. Its structure at a charge of −1 and −2 isn't described here, and may differ by bonds that are broken or made. HSE06 often makes so wide a gap too narrow, by a few tenths of an eV or, in the widest, by over 2 eV, so levels may lie further from one edge or both than is given, and one just inside the true gap may be missed. The edges' error also passes into the formation energies of charged states, and of those with a shallow or localised carrier.", "The chemical potentials rest on energies at 0 K in r²SCAN, by our DFT code, of the elements, the host and any competing phases, each relaxed within its symmetry and searched for lower magnetic states in small cells. Those phases were picked from lists of known and predicted crystals by earlier calculations and learned potentials' estimates, so one may have been missed. Unmeasured cells that seem to be only the host with a little of the guest weren't counted."], "on HSE06": ["Our DFT code then relaxed the perfect cell and eleven of the defect's structures in HSE06, on the same lattice. The perfect cell's atoms moved by up to 0.01 Å, which gained 0.01 eV, and the defect's structures were given the same moves beforehand. The valence-band top and the gap of 5.23 eV are HSE06's by our DFT code for the crystal's own cell, whose atoms were relaxed likewise, but on a k-mesh and with its symmetry kept. That hardly changed the gap.", "At each structure's end our DFT code searched for a lower electronic state, with the net spin free. The atoms were held in that search, so it can miss a state that is lower only once they have moved. For the states that count it found none more than 0.03 eV lower.", "At a charge of +2 the defect was also relaxed from the structure and spin that it has in DD-RSH-CAM, which gave no clearly lower state that it holds tightly.", "With r²SCAN, VASP also relaxed the states that are stable or nearly so in a larger supercell, of 128 atoms whose images lie 11.8 Å apart, and corrected them likewise. That changed their energies by −0.07 eV at +4, +0.02 eV at +3, +0.24 eV at +2, +0.30 eV at +1, +0.48 eV at 0, +0.09 eV at −1 and +0.07 eV at −2. HSE06 wasn't run in that cell, and its energies at those charges are given the same changes. A still larger cell might move a level by up to as much again, either way. Any other charge takes the change of the nearest one that was repeated.", "As the Fermi level rises through the gap, the defect's charge goes from +4 to +3, then +2, then +1, then 0, then −1, then −2. (+4/+3) lies 0.54 eV above the valence-band top and 4.69 eV below the conduction-band bottom. (+3/+2) lies 0.98 eV above the valence-band top and 4.25 eV below the conduction-band bottom. (+2/+1) lies 1.03 eV above the valence-band top and 4.20 eV below the conduction-band bottom. (+1/0) lies 1.81 eV above the valence-band top and 3.42 eV below the conduction-band bottom. (0/−1) lies 4.46 eV above the valence-band top and 0.77 eV below the conduction-band bottom. (−1/−2) lies 4.64 eV above the valence-band top and 0.59 eV below the conduction-band bottom.", "Counting from the valence-band top, the study from r²SCAN's energies, in the same gap, has (+4/+3) at 0.62 eV; (+3/+2) at 0.98 eV; (+2/+1) at 1.16 eV; (+1/0) at 1.97 eV; (0/−1) at 4.37 eV; (−1/−2) at 4.72 eV.", "At a charge of +4, it has 6 N at 2.07 to 2.24 Å and 3 Al at 2.33 to 2.43 Å, and one Al atom has moved 0.9 Å away from it. At a charge of +3, with one unpaired electron and 63% of the atoms' spin on one Pt and one N, it has 6 N at 2.13 to 2.56 Å and 3 Al at 2.35 to 2.38 Å, and one Al atom has moved 0.9 Å away from it. At a charge of +2, it has 3 N at 1.89 to 2.14 Å and 1 Al at 2.22 Å, and one Al atom has moved 1.2 Å away from it. At a charge of +1, with one unpaired electron and 48% of the atoms' spin on one Pt, it has 3 N at 1.94 to 2.27 Å and 1 Al at 2.21 Å, and one Al atom has moved 1.2 Å away from it. At a charge of 0, it has 2 N at 1.97 to 2.08 Å and 2 Al at 2.19 to 2.30 Å, and one Al atom has moved 1.1 Å away from it.", "The defect's own relaxation in HSE06 gained 0.06 eV at +4, 0.03 eV at +3, 0.04 eV at +2, 0.03 eV at +1, 0.03 eV at 0, 0.03 eV at −1, 0.03 eV at −2, 0.03 eV at −3 and 0.04 eV at −4.", "At a charge of +1 the defect can capture an electron from the conduction-band bottom, which frees 3.42 eV. The atoms then rearrange, by 40.8 amu^½ Å in mass-weighted distance, and give 1.12 eV to phonons, so the emission peaks at 2.30 eV. Of that relaxation, 0.24 eV is the correction for the cell's size, mostly for the ions' polarisation beyond it. The motion and its forces are only those within the cell. An atom moves by 1.5 Å or more, even to the nearest copy of the final structure. Any error in HSE06's gap passes into these energies. So this capture's relaxation probably includes a step from one well to another, which one pair of parabolas doesn't describe, and no phonon energy, Huang–Rhys factor, barrier or width is given. This isn't the light of a transition within Pt's own d or f shells, which wasn't calculated. This hybrid's light, as it's calculated here, wasn't checked against measurement.", "Where Pt has a partly filled d or f shell, its levels are less sure, since its starting structures and spins come from semilocal functionals, and a hybrid too can misplace such a shell.", "The charges +2 and −1 are stable by 0.09 eV at most, which is within this method's error, so they may not all be stable. HSE06 often makes so wide a gap too narrow, by a few tenths of an eV or, in the widest, by over 2 eV, so levels may lie further from one edge or both than is given, and one just inside the true gap may be missed."], "on DD-RSH-CAM": ["Our DFT code then relaxed the perfect cell and eleven of the defect's structures in DD-RSH-CAM, on the same lattice. The perfect cell's atoms moved by up to 0.01 Å, which gained 0.00 eV, and the defect's structures were given the same moves beforehand. The valence-band top and the gap of 5.99 eV are DD-RSH-CAM's by our DFT code for the crystal's own cell, whose atoms were relaxed likewise, but on a k-mesh and with its symmetry kept. That hardly changed the gap. DD-RSH-CAM's share of exact exchange falls from 100% at short range to 23% at long range, which is the inverse of the crystal's electronic permittivity, and is half way between at 0.3 Å.", "At each structure's end our DFT code searched for a lower electronic state, with the net spin free. The atoms were held in that search, so it can miss a state that is lower only once they have moved. For the states that count it found none more than 0.03 eV lower.", "With r²SCAN, VASP also relaxed the states that are stable or nearly so in a larger supercell, of 128 atoms whose images lie 11.8 Å apart, and corrected them likewise. That changed their energies by −0.07 eV at +4, +0.02 eV at +3, +0.24 eV at +2, +0.30 eV at +1, +0.48 eV at 0, +0.09 eV at −1 and +0.07 eV at −2. DD-RSH-CAM wasn't run in that cell, and its energies at those charges are given the same changes. A still larger cell might move a level by up to as much again, either way. Any other charge takes the change of the nearest one that was repeated.", "As the Fermi level rises through the gap, the defect's charge goes from +4 to +3, then +1, then 0, then −1, then −2. (+4/+3) lies 0.96 eV above the valence-band top and 5.03 eV below the conduction-band bottom. (+3/+1) lies 1.52 eV above the valence-band top and 4.46 eV below the conduction-band bottom. It takes more than one electron at once, but there the charge +2 lies 0.02 eV higher, so near that a negative U isn't shown. (+1/0) lies 2.26 eV above the valence-band top and 3.73 eV below the conduction-band bottom. (0/−1) lies 5.28 eV above the valence-band top and 0.71 eV below the conduction-band bottom. (−1/−2) lies 5.31 eV above the valence-band top and 0.68 eV below the conduction-band bottom.", "Counting from the valence-band top, the study from r²SCAN's energies, in HSE06's gap of 5.2 eV, has (+4/+3) at 0.62 eV; (+3/+2) at 0.98 eV; (+2/+1) at 1.16 eV; (+1/0) at 1.97 eV; (0/−1) at 4.37 eV; (−1/−2) at 4.72 eV. That puts (+4/+3) 4.61 eV, (+3/+2) 4.25 eV, (+2/+1) 4.07 eV, (+1/0) 3.26 eV, (0/−1) 0.85 eV and (−1/−2) 0.51 eV below HSE06's conduction-band bottom.", "At a charge of +4, it has 6 N at 2.07 to 2.23 Å and 3 Al at 2.33 to 2.43 Å, and one Al atom has moved 0.9 Å away from it. At a charge of +3, with one unpaired electron and 66% of the atoms' spin on one Pt and one N, it has 6 N at 2.13 to 2.55 Å and 3 Al at 2.35 to 2.39 Å, and one Al atom has moved 1.0 Å away from it. At a charge of +1, with one unpaired electron and 52% of the atoms' spin on one Pt, it has 3 N at 1.94 to 2.27 Å and 1 Al at 2.20 Å, and one Al atom has moved 1.2 Å away from it. At a charge of 0, it has 2 N at 1.97 to 2.07 Å and 2 Al at 2.18 to 2.29 Å, and one Al atom has moved 1.1 Å away from it. At a charge of −1, with one unpaired electron and 32% of the atoms' spin on one Ga, it has 2 N at 2.00 to 2.03 Å, 1 Ga at 2.21 Å and 2 Al at 2.41 Å, and one Ga atom has moved 0.9 Å away from it.", "The defect's own relaxation in DD-RSH-CAM gained 0.07 eV at +4, 0.04 eV at +3, 0.06 eV at +2, 0.04 eV at +1, 0.04 eV at 0, 0.04 eV at −1, 0.05 eV at −2, 0.04 eV at −3 and 0.05 eV at −4.", "At a charge of +1 the defect can capture an electron from the conduction-band bottom, which frees 3.73 eV. The atoms then rearrange, by 40.8 amu^½ Å in mass-weighted distance, and give 1.24 eV to phonons, so the emission peaks at 2.49 eV. Of that relaxation, 0.24 eV is the correction for the cell's size, mostly for the ions' polarisation beyond it. The motion and its forces are only those within the cell. An atom moves by 1.5 Å or more, even to the nearest copy of the final structure. Any error in DD-RSH-CAM's gap passes into these energies. So this capture's relaxation probably includes a step from one well to another, which one pair of parabolas doesn't describe, and no phonon energy, Huang–Rhys factor, barrier or width is given. This isn't the light of a transition within Pt's own d or f shells, which wasn't calculated. This hybrid's light, as it's calculated here, wasn't checked against measurement.", "Where Pt has a partly filled d or f shell, its levels are less sure, since its starting structures and spins come from semilocal functionals, and a hybrid too can misplace such a shell.", "The charge −1 is stable by only 0.01 eV, which is within this method's error, so it may not be stable at all."]}, "run_times": ["HSE06 single point, with a search for lower states, in our DFT code, 2 runs (64 to 65 atoms): 99 s each on 8 vCPUs (AMD EPYC, Intel Xeon).", "HSE06 relaxation, with a search for lower states, in our DFT code, 12 runs (64 to 65 atoms): 53 to 1,269 s each on 8 vCPUs (AMD EPYC, Intel Xeon).", "HSE06 band edges of the host in our DFT code (16 atoms): 16 s on 16 vCPUs (AMD EPYC).", "HSE06 relaxation of the host's own cell in our DFT code (16 atoms): 155 s on 8 vCPUs (Intel Xeon).", "HSE06 band edges of the host in our DFT code (16 atoms): 84 s on 8 vCPUs (Intel Xeon).", "DD-RSH-CAM single point, with a search for lower states, in our DFT code, 2 runs (64 to 65 atoms): 85 to 124 s each on 8 vCPUs (AMD EPYC).", "DD-RSH-CAM relaxation, with a search for lower states, in our DFT code, 12 runs (64 to 65 atoms): 70 to 2,049 s each on 8 vCPUs (AMD EPYC, Intel Xeon).", "DD-RSH-CAM band edges of the host in our DFT code (16 atoms): 28 s on 16 vCPUs (AMD EPYC).", "DD-RSH-CAM relaxation of the host's own cell in our DFT code (16 atoms): 94 s on 8 vCPUs (AMD EPYC).", "DD-RSH-CAM band edges of the host in our DFT code (16 atoms): 79 s on 8 vCPUs (AMD EPYC).", "HSE06 single point of a reference in our DFT code (1 atoms): 16 s on 8 vCPUs (AMD EPYC).", "r²SCAN single point, with a search for lower states, in our DFT code, 8 runs (64 to 65 atoms): 21 to 334 s each on 8 vCPUs (AMD EPYC, Intel Xeon).", "r²SCAN single point of a reference in our DFT code (1 atoms): 3 s on 8 vCPUs (AMD EPYC).", "G₀W₀ of the host in our DFT code (16 atoms): 18 s on 16 vCPUs (AMD EPYC).", "G₀W₀ of a doped supercell in our DFT code, 4 runs (65 atoms): 30 to 94 s each on 16 vCPUs (AMD EPYC)."]}